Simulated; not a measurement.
{"formula": "RbTiO(PO4)", "space_group": "Pna2_1", "property": "relaxed structure and ground state", "method": {"name": "LAK", "program": "VASP 6.6.1", "in_general": "The crystal is relaxed with density functional theory in VASP, a plane-wave PAW code, using LAK, a meta-GGA functional, with spin. DFT starts from a learned potential's guess (PET-MAD or PET-OMat) where that lies near the starting structure, and from the starting structure too where the guess goes far. A few collinear magnetic orders are tried wherever a moment survives, and the relaxation keeps the starting symmetry unless such an order lowers it. All this is at 0 K, for perfectly ordered crystals, without zero-point energy, spin–orbit coupling, a Hubbard U or long-range dispersion forces. VASP gives the energies, forces and stresses, and our own optimiser moves the atoms and the cell, with the stress corrected for the finite cutoff."}, "values": {"volume_Å3_per_atom": 14.05, "density_g_per_cm3": 3.61, "formation_energy_eV_per_atom": -2.881, "band_gap_eV": 3.62, "least_direct_gap_eV": 3.62, "magnetic_order": "none"}, "structure": {"cell": {"a": 13.012, "b": 6.534, "c": 10.577}, "sites": [["Rb", "4a", 0.1057, 0.1912, 0], ["Rb", "4a", 0.1156, 0.7835, 0.2484], ["Ti", "4a", 0.1287, 0.4986, 0.5696], ["Ti", "4a", 0.2469, 0.7637, 0.8186], ["P", "4a", 0.0002, 0.3345, 0.3138], ["P", "4a", 0.1796, 0.0026, 0.5609], ["O", "4a", 0.0135, 0.4798, 0.4253], ["O", "4a", 0.0142, 0.5394, 0.6912], ["O", "4a", 0.0947, 0.8042, 0.8351], ["O", "4a", 0.0972, 0.2029, 0.293], ["O", "4a", 0.1129, 0.1912, 0.5892], ["O", "4a", 0.1136, 0.8142, 0.5312], ["O", "4a", 0.221, 0.461, 0.4307], ["O", "4a", 0.2236, 0.5495, 0.6842], ["O", "4a", 0.2492, 0.4601, 0.1743], ["O", "4a", 0.2495, 0.5431, 0.9459]], "relaxed_in": "LAK", "starting_structure": "a measured one from the Crystallography Open Database", "before_relaxation": {"space_group": "Pna2_1", "cell": {"a": 12.963, "b": 6.503, "c": 10.561}, "sites": [["Rb", "4a", 0.1055, 0.1921, 0], ["Rb", "4a", 0.115, 0.7835, 0.2488], ["Ti", "4a", 0.1271, 0.4997, 0.5745], ["Ti", "4a", 0.2483, 0.768, 0.8231], ["P", "4a", 0.0003, 0.3331, 0.3169], ["P", "4a", 0.1799, 0.0019, 0.5623], ["O", "4a", 0.0145, 0.4791, 0.4286], ["O", "4a", 0.0136, 0.5389, 0.6943], ["O", "4a", 0.0945, 0.8062, 0.8376], ["O", "4a", 0.0981, 0.2018, 0.2952], ["O", "4a", 0.1129, 0.1904, 0.5901], ["O", "4a", 0.1138, 0.8115, 0.5322], ["O", "4a", 0.222, 0.4607, 0.4315], ["O", "4a", 0.2226, 0.5451, 0.6845], ["O", "4a", 0.2479, 0.4579, 0.1743], ["O", "4a", 0.249, 0.5437, 0.9474]]}}, "measured": ["Measured at 293 K: a = 12.963 Å, b = 6.503 Å and c = 10.561 Å (Norberg et al., Acta Crystallographica B, 2003; COD 2103975). The relaxed volume is 1.0% larger. In the measured cell, the relaxed fractional coordinates put every atom within 0.05 Å of its measured place."], "notes_on_the_results": {"notes": ["Relaxed RbTiO(PO₄): space group Pna2_1, 64 atoms in the primitive cell, 14.05 Å³ per atom, 3.61 g/cm³", "Neighbours: Rb1 and Rb2 have 9 O at 2.77 to 3.42 Å [1 more O at 3.75 to 3.83 Å]. Ti1 and Ti2 have 6 O at 1.76 to 2.14 Å [TiO₆ octahedron, uneven bonds, angles 82 to 101°]. P1 and P2 have 4 O at 1.52 to 1.55 Å. O1, O4, O6, O9 and O10 have 1 P at 1.52 to 1.55 Å, 1 Ti at 1.97 to 2.14 Å (P–O–Ti 132 to 134°) and 2 Rb at 2.77 to 3.21 Å. O2 has 1 P at 1.55 Å, 1 Ti at 1.99 Å (P–O–Ti 135°) and 2 Rb at 2.77 and 3.10 Å. O3 and O5 have 1 P at 1.54 to 1.55 Å, 1 Ti at 2.01 to 2.03 Å (P–O–Ti 134 to 136°) and 1 Rb at 3.08 to 3.42 Å. O7 has 2 Ti at 1.80 and 1.91 Å (138° apart) and 2 Rb at 2.81 and 3.17 Å. O8 has 2 Ti at 1.76 and 2.02 Å (136° apart) and 2 Rb at 2.80 and 3.10 Å. The shortest Rb–P distance is 3.37 Å, Ti–Ti 3.47 Å, Rb–Ti 3.69 Å and Rb–Rb 3.74 Å.", "Formation energy: −2.881 eV per atom, from bcc Rb (space group Im-3m), ω-Ti (space group P6/mmm, ferrimagnetic in LAK, unlike the real metal; LAK puts this form 16 meV per atom lower than hcp Ti), black P (space group Cmce; measured enthalpies start from red P or else from white P, which lies higher) and O₂ molecules.", "Magnetism: no moments survive from a start with parallel spins.", "Band gap (LAK): 3.62 eV, direct, at the zone-boundary point k = (0, 0.5, 0.5). The valence bands are as high at Γ, to within 0.01 eV. Here k is in the reciprocal axes of the conventional cell."]}, "run_times": {"this_calculation": ["The learned potential PET-MAD, first guess at the structure, which DFT may not use (64 atoms): 24 s on 4 vCPUs (Intel Xeon).", "VASP, LAK single point, 2 runs (64 atoms): 21 min (8 k-points, spin-polarised, light settings) and 1.8 h (24 k-points) on 16 vCPUs.", "The learned potential PET-OMat, finite-difference Hessian to precondition DFT's relaxation (64 atoms): 23 s on 4 vCPUs (Intel Xeon).", "VASP, LAK relaxation (64 atoms, 8 k-points, 4 steps): 65 min on 16 vCPUs (Intel Xeon).", "VASP, LAK single point with band energies (64 atoms, 12 k-points, bands at 86 k-points): 3.1 h on 16 vCPUs (Intel Xeon).", "Together these used 102 vCPU-hours."]}}